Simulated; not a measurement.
{"formula": "Cs3YAc2S6", "space_group": "C2/m", "property": "relaxed structure and formation energy", "method": {"name": "r²SCAN+rVV10", "program": "dft", "known_error": "On compounds with a large volume per atom in our tests, it missed measured formation enthalpies by 0.06 eV per atom and volumes by 1.7% on average."}, "notes": ["A learned potential took the relaxation's first steps, and DFT finished it. No distortion of lower symmetry was looked for, except any that an order of spins or orbitals brings, so the crystal may be unstable against one.", "The values with spin–orbit coupling rest on a further run, with no atom moved. All the others leave it out.", "The hull is built from a list of measured and predicted phases of these elements, in the same method. Most of those were relaxed by a learned potential and then loosely by DFT, which in a few left the potential's cell as it was.", "In our tests the cohesive energies of 22 transition metals missed by 0.4 eV per atom on average, and a compound carries its elements' errors in proportion.", "A label such as Cs1 counts that element's sites, in the structure's order.", "The formation energy is relative to bcc Cs, hcp Y (ferromagnetic in r²SCAN+rVV10, unlike the real metal; the moments lower that metal by about 40 meV per Y atom), fcc Ac and orthorhombic S₈.", "Our list of phases has no other structure of this formula, so none was compared.", "Actinium has no stable isotope, so this crystal is radioactive.", "The gap in r²SCAN+rVV10 is typically 20 to 30% too narrow, by our tests."], "structure": {"cell": {"a": 7.489, "b": 12.966, "c": 8.43, "beta": 107.23}, "sites": [["Cs", "2a", 0, 0, 0], ["Cs", "4g", 0, 0.3312, 0], ["Y", "2d", 0, 0.5, 0.5], ["Ac", "4h", 0, 0.1665, 0.5], ["S", "4i", 0.2502, 0, 0.6912], ["S", "8j", 0.2201, 0.3432, 0.6899]], "relaxed_in": "r²SCAN+rVV10", "before_relaxation": {"source": "a calculated one from the Alexandria database", "space_group": "C2/m", "cell": {"a": 7.563, "b": 13.097, "c": 8.49, "beta": 107.28}, "sites": [["Cs", "2a", 0, 0, 0], ["Cs", "4g", 0, 0.3326, 0], ["Y", "2d", 0, 0.5, 0.5], ["Ac", "4h", 0, 0.1666, 0.5], ["S", "4i", 0.2481, 0, 0.6884], ["S", "8j", 0.2199, 0.3427, 0.6878]]}}, "values": {"formation_energy_eV_per_atom": -2.173, "energy_above_hull_meV_per_atom": 16, "cohesive_energy_eV_per_atom": 4.91, "band_gap_eV": 2.81, "gap_is_direct": false, "least_direct_gap_eV": 2.91, "density_g_per_cm3": 4.82, "volume_Å3_per_atom": 32.58, "magnetic_order": "none", "formation_energy_with_spin_orbit_eV_per_atom": -2.172, "band_gap_with_spin_orbit_eV": 2.75, "least_direct_gap_with_spin_orbit_eV": 2.81, "dimensions_of_bonding": 3, "is_polar": false, "nearest_neighbours_Å": {"Y–S": 2.8, "Ac–S": 2.99, "Cs–S": 3.48}, "neighbours": {"Cs1": "6 S (4 at 3.48 and 2 at 3.63 Å)", "Cs2": "6 S (2 at 3.48, 2 at 3.49 and 2 at 3.62 Å)", "Y": "6 S (4 at 2.80 and 2 at 2.81 Å) [YS₆ octahedron, angles 87 to 93°]", "Ac": "6 S (4 at 2.99 and 2 at 3.00 Å) [AcS₆ octahedron, angles 80 to 96°]", "S1": "1 Y at 2.81 Å, 2 Ac at 3.00 Å and 3 Cs (2 at 3.49 and 1 at 3.63 Å)", "S2": "1 Y at 2.80 Å, 2 Ac at 2.99 Å and 3 Cs (2 at 3.48 and 1 at 3.62 Å)"}, "lowest_mixture_of_other_formulas": [{"formula": "CsAcS2", "space_group": "P6_3/mmc", "share_of_atoms": 0.667, "formation_energy_eV_per_atom": -2.192, "structure_is_by_analogy": true}, {"formula": "CsYS2", "space_group": "P6_3/mmc", "share_of_atoms": 0.333, "formation_energy_eV_per_atom": -2.181, "structure_is_by_analogy": true}], "energy_above_that_mixture_meV_per_atom": 16}, "notes_on_the_results": {"notes": ["Through its 6 S, Y shares edges with 6 Ac. Through its 6 S, Ac shares edges with 3 Y and 3 Ac. That count leaves out Cs.", "No moments survive from a start with parallel spins.", "The band gap is indirect, from Γ to the zone-boundary point k = (0, 1, 0). The least direct gap lies at a point near k = (0.53, 0.36, −0.48). Here k is in the reciprocal axes of the conventional cell."]}, "run_times": {"relaxation_and_ground_state": ["The learned potential PET-MAD, first guess at the structure, which DFT may not use (12 atoms): 8 s on 4 vCPUs (AMD EPYC).", "r²SCAN+rVV10 single point, 2 runs (12 atoms, 3×3×3 k-mesh): 60 s and 2.1 min (spin-polarised) on 4 vCPUs (Intel Xeon).", "r²SCAN+rVV10 single point (12 atoms, 100 k-points): 16 s on 16 vCPUs (Intel Xeon).", "r²SCAN+rVV10 relaxation (12 atoms, 3×3×3 k-mesh, 7 steps): 76 s on 16 vCPUs (Intel Xeon).", "r²SCAN+rVV10 single point with band energies, 3 runs (12 atoms, 3×3×3 k-mesh): from 19 s (bands at 53 k-points) to 29 s (bands at 51 k-points) on 16 vCPUs (Intel Xeon), summing to 75 s.", "r²SCAN+rVV10+SOC single point with band energies (12 atoms, 3×3×3 k-mesh, bands at 12 k-points): 1.8 min on 16 vCPUs (Intel Xeon).", "Together these used 86 vCPU-minutes."]}}